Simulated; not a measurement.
{"formula": "Mg3Pd4Ga", "space_group": "I4/mmm", "property": "plasma frequency and Fermi velocity", "method": {"name": "r²SCAN", "program": "The DFT code and BoltzTraP2 26.3.1", "known_error": "In our tests on 28 metals, its plasma frequencies missed the measured ones by 13% in the median and were mostly too high, most of all in the magnets Fe and FeSn, at 1.7 and 2.6 times the measured."}, "notes": ["BoltzTraP2 interpolated the bands from 387 irreducible k-points. The sums over the Fermi surface are at 300 K, without spin–orbit coupling. The plasma frequency is Drude's, unscreened. All electrons are taken to have one mean free path λ, which isn't calculated. Correlations that make electrons heavier are left out."], "structure": {"cell": {"a": 4.32, "c": 13.125}, "sites": [["Mg", "2a", 0, 0, 0], ["Mg", "4e", 0, 0, 0.2501], ["Pd", "8g", 0, 0.5, 0.1198], ["Ga", "2b", 0, 0, 0.5]], "relaxed_in": "r²SCAN", "starting_structure": "a calculated one from the Alexandria database"}, "values": {"plasma_frequency_eV": 6.61, "rms_fermi_velocity_1e5_m_per_s": 7.88, "resistivity_times_mean_free_path_1e-16_ohm_m2": 9.72, "lowest_plasma_frequency_eV": 6.19, "highest_plasma_frequency_eV": 7.37, "resistivity_times_mean_free_path_along_best_axis_1e-16_ohm_m2": 9.23, "resistivity_times_mean_free_path_along_worst_axis_1e-16_ohm_m2": 9.99}, "ground_state": {"method": "r²SCAN", "program": "dft", "energy_above_hull_meV_per_atom": 1, "magnetic_order": "none"}, "notes_on_the_results": {"notes": ["The plasma frequency is 6.19 eV in the ab plane and 7.37 along c, with a root mean square of 6.61. On their own k-mesh, these sums have 0.41 states per eV and atom at the Fermi level.", "The resistivity times λ is 9.99 × 10⁻¹⁶ Ω m² in the ab plane and 9.23 along c, with a harmonic mean of 9.72."]}, "run_times": {"this_property": ["r²SCAN single point with band energies, 2 runs (8 atoms, 400 k-points): 15 s (bands at 65 k-points) and 22 s (bands at 161 k-points) on 4 vCPUs (AMD EPYC).", "r²SCAN single point with band energies, 3 runs (8 atoms, 400 k-points): from 11 s (bands at 387 k-points) to 12 s (bands at 320 k-points) on 16 vCPUs (AMD EPYC), summing to 35 s.", "BoltzTraP2, band interpolation and Boltzmann transport, 3 runs (8 atoms, 6 bands): from 12 s (65 irreducible k-points) to 15 s (161 irreducible k-points) on 4 vCPUs (Intel Xeon), summing to 41 s.", "Together these used 15 vCPU-minutes."]}}